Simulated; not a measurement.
{"property": "how strain changes a hop's barrier", "host": "polar Hf0.5Zr0.5O2 with its cations ordered", "formula": "HfZrO4", "defect": "an interstitial Ta", "symbol": "Ta_i", "method": "Plane-wave PAW DFT, in a supercell of 144 sites with one k-point away from Γ, Gaussian smearing of 0.01 eV and no symmetry, at 0 K and without vibrations, dispersion or spin–orbit coupling. The starts are the lowest form and the highest saddle of the lowest path for long-range travel that a search with elastic bands had found in r²SCAN, without strain and with an older build. r²SCAN relaxed the atoms to 0.005 eV/Å without strain, and to 0.01 at each strain of the series. The saddle, to twice those forces, came from a minimum-mode search that tested its curvature and order once but not its ends, and was mostly followed by relaxations across that mode and our own Newton steps along it. HSE06 and PBEsol each moved the atoms again, without strain. Each method has its own lattice and elastic constants, and its cutoff's middle is 570 eV in r²SCAN, 510 eV in HSE06 and 510 eV in PBEsol. Each relaxed cell was searched for lower electronic states, with an open shell's net spin held. A strained one starts from the unstrained structure and magnetic order, so another form may come lower under strain. Dipoles come from the stress less the perfect supercell's, averaged over the defect's own symmetry. Charged formation energies have Kumagai and Oba's correction, with r²SCAN's static permittivity and its slope in the strain. Their dipoles take the band edge's own slope, in place of the program's estimated offset. A barrier is a plain difference of energies.", "known_error": "This kind missed its check against measurements. The main methods missed five measured migration volumes, all small, by 93% of their mean size on average. Only one was in a host with a gap, germanium, where r²SCAN has the right sign but over twice the size. No saddle's anisotropy was checked. A migration volume can depend on the supercell's size, mostly in oxides and Ge. In r²SCAN a larger supercell changed 13 of 77 migration volumes by over 10% and 0.5 Å³, with a median of 19% among those. Ten of them were among the 32 in oxides, and two among the five in Ge.", "definitions": "Strain and stress are positive in tension. The conventional cell's a lies along x and its b in the plane of x and y, and tensors are listed as xx, yy, zz, yz, xz and xy. The elastic dipole is minus the formation energy's slope in the strain, with the atoms' chemical potentials fixed. The relaxation volume is that energy's slope in the pressure, where 1 Å³ is 6.24 meV/GPa. It's the crystal's change of volume at a fixed number of sites. An atom's listed neighbours are only its nearest, and may leave out bonds that are over about a tenth longer. A charged defect's values depend on where its electrons go, and have the Fermi level tied to the valence band's top unless they name the conduction band. Where a strain splits either edge, dipoles and slopes take its mean. The barrier is the saddle's energy over the lowest form's, which needn't lie beside it, and leaves out the defect's formation. The migration dipole is the saddle's less the mean over the lowest form's orientations, and a positive migration volume means that pressure raises the barrier. Under biaxial strain the crystal is a film on the named plane with a free face, and under uniaxial stress a bar along the named direction with free sides, both by linear elasticity.", "notes": ["Another saddle on the path lay within 0.15 eV of this one, and could become the highest under strain.", "Another path's top lay within 0.15 eV of this saddle, and could come lower under strain.", "This charge needn't be the stable one at a given Fermi level.", "Without strain, one such path runs only along one line, or any equivalent one, and the search found none as low that spreads further.", "All the methods share a supercell and k-point that needn't have the host's symmetry. Where an unpaired electron has nearly equal orbitals to choose from, that can pick one or turn the dipole.", "At a biaxial strain of +1% in r²SCAN, the saddle may have changed its form, as an atom moved 0.31 Å.", "At a biaxial strain of +2% in r²SCAN, the saddle may have changed its form, as an atom moved 0.47 Å."], "host_crystal": {"space_group": "Pc", "a_b_c_Å": {"r²SCAN": [5.265, 5.051, 5.078], "HSE06": [5.256, 5.046, 5.072], "PBEsol": [5.242, 5.034, 5.056]}, "β_in_r²SCAN_degrees": 90.2, "volume_per_atom_Å3": {"r²SCAN": 11.25, "HSE06": 11.21, "PBEsol": 11.12}, "bulk_modulus_GPa": {"r²SCAN": 214, "HSE06": 215, "PBEsol": 215}, "elastic_constants_in_r²SCAN_GPa": {"C11": 374, "C12": 143, "C13": 108, "C15": -1, "C22": 404, "C23": 130, "C25": 3, "C33": 395, "C35": 2, "C44": 92, "C46": -2, "C55": 89, "C66": 130}, "band_gap_eV": {"r²SCAN": 4.47, "HSE06": 5.63, "PBEsol": 3.93}, "gap_under_pressure_meV_per_GPa": {"r²SCAN": 13.0, "HSE06": 10.9, "PBEsol": 14.0}}, "lowest_form": {"charge": 2, "net_spin_μB": 1, "structure_in_r²SCAN": {"point_group_within_0.04_Å": "1", "in_words": "One Ta lies between the sites, with 7 O at 2.03 to 2.38 Å, 1 Zr at 2.70 Å, 4 Hf at 2.72 to 2.87 Å and 1 Zr at 2.86 Å. One O has 1 Ta at 2.03 Å, 1 Hf at 2.13 Å, 1 Zr at 2.26 Å and 1 Hf at 2.42 Å, and lies 0.55 Å from a site of O, which in the perfect crystal has 3 neighbours at a mean 2.11 Å. The largest moments, in μB, are 0.46 on Ta and 0.10 on Hf.", "nearest_atoms_Å": ["O -0.55 -0.61 -0.59", "Ta 0.55 0.61 0.59", "O 1.62 1.80 -0.76", "Hf 0.52 -2.16 0.41", "O 1.92 1.79 1.73", "O 1.04 -0.84 2.09", "O -0.66 2.05 1.74", "O 2.12 -0.74 -0.27", "Zr 0.20 0.72 -2.25", "O -0.95 1.90 -0.73", "Hf -2.27 0.72 0.48", "Zr 0.25 0.77 3.27", "Hf 0.62 3.34 0.52", "Hf 3.41 0.83 0.46"]}, "Bader_charges_and_volumes_in_r²SCAN": "Ta +1.84 e and 10.5 Å³; O -1.34 e and 10.7 Å³; the perfect host's Hf +2.73 e and 9.8 Å³; the perfect host's O -1.36 e and 12.0 Å³; the perfect host's Zr +2.70 e and 9.9 Å³", "elastic_dipole_eV": {"r²SCAN": [26.4, 24.3, 23.9, 2.2, -1.4, 4.4], "HSE06": [25.8, 23.5, 23.8, 2.4, -1.1, 4.3], "PBEsol": [24.6, 23.3, 23.3, 2.0, -1.4, 4.6]}, "relaxation_volume_Å3": {"r²SCAN": 18.6, "HSE06": 18.3, "PBEsol": 17.7}, "relaxation_volume_with_the_Fermi_level_at_the_conduction_band_Å3": {"r²SCAN": 22.8, "HSE06": 21.7, "PBEsol": 22.2}}, "saddle": {"charge": 2, "net_spin_μB": 1, "structure_in_r²SCAN": {"point_group_within_0.04_Å": "1", "in_words": "One Ta lies between the sites, with 5 O at 1.98 to 2.17 Å, 1 Hf at 2.53 Å and 1 Zr at 2.63 Å. One O has 1 Ta at 1.98 Å, 1 Hf at 2.08 Å and 2 Zr at 2.13 to 2.17 Å, and lies 0.79 Å from a site of O, which in the perfect crystal has 4 neighbours at a mean 2.19 Å. The host's other largest moves are O by 0.93 Å, O by 0.93 Å, Hf by 0.78 Å and O by 0.75 Å. The largest moments, in μB, are 0.47 on Ta and 0.10 on Zr.", "nearest_atoms_Å": ["O -0.20 0.87 -0.42", "Ta 0.20 -0.87 0.42", "O -1.46 -1.63 1.19", "O -0.03 -2.09 -1.22", "Hf -0.84 1.89 1.28", "O 0.50 0.26 2.19", "Zr 1.52 1.75 -1.33", "O 1.13 -2.61 1.34", "Zr -1.29 -0.48 -1.72", "Hf 2.47 -0.97 1.53"]}, "Bader_charges_and_volumes_in_r²SCAN": "Ta +1.92 e and 11.5 Å³; O -1.31 e and 9.7 Å³", "elastic_dipole_eV": {"r²SCAN": [36.3, 23.2, 29.5, -6.9, 9.1, -2.3], "HSE06": [37.2, 24.0, 31.5, -7.3, 10.1, -1.9], "PBEsol": [34.4, 21.5, 27.0, -7.0, 7.8, -2.7]}, "relaxation_volume_Å3": {"r²SCAN": 22.4, "HSE06": 23.3, "PBEsol": 20.7}, "relaxation_volume_with_the_Fermi_level_at_the_conduction_band_Å3": {"r²SCAN": 26.6, "HSE06": 26.8, "PBEsol": 25.2}}, "hop": {"largest_moves_between_its_ends": "O by (0.7, 0.5, 0.1) Å", "barrier_eV": {"r²SCAN": 2.58, "HSE06": 2.78, "PBEsol": 2.61}, "migration_dipole_eV": {"r²SCAN": [9.9, -1.1, 5.7, -6.9, 10.5, -2.3], "HSE06": [11.5, 0.5, 7.7, -7.3, 11.2, -1.9], "PBEsol": [9.9, -1.7, 3.7, -7.0, 9.1, -2.7]}, "migration_volume_Å3": {"r²SCAN": 3.8, "HSE06": 5.1, "PBEsol": 3.0}, "slopes_of_the_barrier": {"meV_per_%_of_biaxial_strain": {"(0 0 1)": {"r²SCAN": -55, "HSE06": -73, "PBEsol": -58}}, "meV_per_%_of_strain_under_uniaxial_stress": {"[1 0 0]": {"r²SCAN": -95, "HSE06": -102, "PBEsol": -99}}}, "classical_rates_with_an_assumed_prefactor_of_1e13_per_s": {"at_400_°C": {"log10_of_hops_per_s": {"r²SCAN": -6.3, "HSE06": -7.8, "PBEsol": -6.5}, "factor_at_1_GPa_of_pressure": {"r²SCAN": 0.66, "HSE06": 0.58, "PBEsol": 0.73}, "range_of_the_methods_in_decades": 1.5}}}, "agreement_of_the_methods": "Each of the defect's volumes and slopes has 3 methods. Of the 7 that aren't close to zero, they agree on every sign, and their range is a median 6% of the largest size.", "series_in_r²SCAN": {"hydrostatic_pressure": {"volume_change_%": [-1.5, 0.0, 1.5], "pressure_GPa": [3.35, 0.0, -3.07], "lowest_form": {"mean_distance_from_Ta_to_its_6_nearest_O_Å": [2.138, 2.142, 2.145]}, "saddle": {"mean_distance_from_Ta_to_its_5_nearest_O_Å": [2.058, 2.061, 2.064]}, "barrier_eV": [2.636, 2.575, 2.486]}, "biaxial_strain_on_(0 0 1)": {"strain_%": [-2.0, -1.0, 0.0, 1.0, 2.0], "stress_GPa": [-10.07, -4.84, 0.0, 4.34, 8.03], "volume_change_per_unit_strain": 1.4, "lowest_form": {"mean_distance_from_Ta_to_its_6_nearest_O_Å": [2.141, 2.142, 2.142, 2.144, 2.147]}, "saddle": {"mean_distance_from_Ta_to_its_5_nearest_O_Å": [2.053, 2.058, 2.061, 2.069, 2.082]}, "barrier_eV": [2.627, 2.621, 2.575, 2.506, 2.389]}, "uniaxial_stress_along_[1 0 0]": {"strain_%": [-1.0, 0.0, 1.0], "stress_GPa": [-3.23, 0.0, 3.01], "volume_change_per_unit_strain": 0.53, "lowest_form": {"mean_distance_from_Ta_to_its_6_nearest_O_Å": [2.148, 2.142, 2.137]}, "saddle": {"mean_distance_from_Ta_to_its_5_nearest_O_Å": [2.059, 2.061, 2.061]}, "barrier_eV": [2.665, 2.575, 2.477]}}, "run_times": ["r²SCAN relaxation and search for lower states of the perfect supercell, in the DFT code (144 atoms): 185 s on 8 vCPUs (AMD EPYC).", "r²SCAN relaxation and search for lower states, in the DFT code (145 atoms): 775 s on 8 vCPUs (Intel Xeon).", "r²SCAN relaxations and searches for lower states under strain of the perfect supercell, in the DFT code, 3 runs (144 atoms): 378 to 863 s each on 8 vCPUs (AMD EPYC).", "r²SCAN relaxations and searches for lower states under strain, in the DFT code (145 atoms): 2,746 s on 8 vCPUs (AMD EPYC).", "r²SCAN saddle search and search for lower states, in the DFT code (145 atoms): 2,802 s on 8 vCPUs (AMD EPYC).", "r²SCAN saddle searches and searches for lower states under strain, in the DFT code (145 atoms): 12,641 s on 8 vCPUs (Intel Xeon).", "HSE06 relaxation and search for lower states of the perfect supercell, in the DFT code (144 atoms): 38 s on one H100.", "HSE06 relaxation and search for lower states, in the DFT code (145 atoms): 39 s on one H200.", "HSE06 saddle search and search for lower states, in the DFT code (145 atoms): 83 s on one H200.", "PBEsol relaxation and search for lower states of the perfect supercell, in the DFT code (144 atoms): 92 s on 8 vCPUs (AMD EPYC).", "PBEsol relaxation and search for lower states, in the DFT code (145 atoms): 237 s on 8 vCPUs (Intel Xeon).", "PBEsol saddle search and search for lower states, in the DFT code (145 atoms): 396 s on 8 vCPUs (AMD EPYC)."]}